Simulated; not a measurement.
{"formula": "LuGa", "space_group": "Cmcm", "property": "electric field gradients and quadrupole couplings", "method": {"name": "r²SCAN", "program": "dft", "known_error": "In our tests on 74 crystals, none a known magnet or with a U, 83 quadrupole couplings lay typically 10% from the measured ones, but small ones can be far off, and in four salts with nearly degenerate d orbitals Fe's Mössbauer splittings were mostly 1.6 to 3 times too large."}, "notes": ["The gradients are for atoms at rest. Vzz is the tensor's principal value of largest size. A coupling is the size of eQVzz/h, for the isotope's tabulated quadrupole moment Q (Stone, IAEA, INDC(NDS)-0833, 2021).", "Spin–orbit coupling is left out, which can move the gradients at and beside Lu. In our tests it moved some heavy elements' by next to nothing, and Bi's in Bi₂Se₃ by over half.", "The gradients are those of the magnetic state, whose order, uneven filling of the orbitals or slight distortion can give a site a gradient or an asymmetry that the structure's symmetry forbids. Where it makes a site's atoms differ, the largest is given. An NQR line leaves out the hyperfine field of that order, which would split it."], "caution": "Some of these results are doubtful; see the notes after them.", "values": {"sites": {"Lu": {"Vzz_1e21_V_per_m2": 4.87, "asymmetry": 0.16, "isotope": "175Lu", "quadrupole_coupling_size_MHz": 411, "highest_NQR_line_MHz": 87.9}, "Ga": {"Vzz_1e21_V_per_m2": -3.11, "asymmetry": 0.92, "Vzz_axis": "along a", "isotope": "69Ga", "quadrupole_coupling_size_MHz": 12.9, "highest_NQR_line_MHz": 7.28}}}, "structure": {"cell": {"a": 4.206, "b": 10.52, "c": 3.975}, "sites": [["Lu", "4c", 0, 0.1391, 0.25], ["Ga", "4c", 0, 0.4227, 0.25]], "relaxed_in": "r²SCAN", "starting_structure": "a calculated one from the Materials Project"}, "ground_state": {"method": "r²SCAN", "program": "dft", "energy_above_hull_meV_per_atom": 0, "magnetic_order": "ferromagnetic", "kind_of_order_is_decided_in_this_method": false}, "notes_on_the_results": {"notes": ["By Löwdin's projections, Ga's p orbital along the axis of Vzz holds 0.94 electrons, and the two across it 0.81 each on average. These counts move charge from anions to cations, so they compare only between sites with like neighbours, and to about 0.03 electron. In our tests an imbalance of under 0.2 electron followed the gradient poorly.", "At Lu, a coarser mesh of k-points may change the gradient by up to a quarter, or by 0.04 × 10²¹ V/m² where it is small.", "Where the asymmetry is near 1, Vzz's sign and axis say little.", "The remaining notes are on the crystal's structure and ground state.", "The magnetic order is undecided, since the lowest states are too close to rank with confidence. DFT often gives a metal weak moments that the real one lacks, so this one's may not be real."]}, "run_times": {"this_property": ["r²SCAN single point with electric field gradients, 2 runs (4 atoms, spin-polarised): 76 s (4,400 k-points) and 2.6 min (11,520 k-points) on 16 vCPUs (AMD EPYC).", "r²SCAN single point (4 atoms, 2,496 k-points, spin-polarised): 55 s on 16 vCPUs (AMD EPYC).", "Together these used 77 vCPU-minutes."]}}